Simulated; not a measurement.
{"layers_of": "N", "formula": "N", "series": "Only the coverage changes.", "face": "Rh(211)", "about": "Part of a network of reactions for the thermal atomic layer deposition of Rh on itself. The slab was cut from the crystal at rev-vdW-DF2's lattice (a = 3.811 Å), and is 8.4 Å thick, with its lowest 50% of atoms held. It has (111) terraces three atoms wide, between (100) steps. In rev-vdW-DF2's tests of this slab with Cl, CO and an adatom, a finer k-mesh than the energies' moved an energy of adsorption by up to 0.02 eV (1.3%), a wider cell (where the site was the same) by 0.006 eV (0.4%), and more held layers by 0.03 eV (1.7%), where the percentages are of those energies' mean size. The clean slab has no moment in rev-vdW-DF2, but r²SCAN+rVV10 has a magnetic state that is 2 meV an atom lower, which isn't used.", "method": "Plane-wave PAW DFT in our DFT code. rev-vdW-DF2 made the structures and vibrations, from starts that learned potentials proposed, and r²SCAN+rVV10, optB88-vdW and RPBE are single points on those structures. optB88-vdW is close kin to rev-vdW-DF2, so their agreement shows little. RPBE has no dispersion, so it binds large fragments too weakly, to the slab and to each other. A star marks what is adsorbed. Energies are electronic, with no zero-point energy unless they say so. PET-MAD ran with D3 dispersion. The slab is Rh72, with its lowest 36 atoms held, in a cell of 1.07 nm² by 25 Å, with a dipole correction. Its k-mesh is 2×2 shifted for structures and 3×3 for energies, which are extrapolated from a Gaussian smearing of 0.2 eV. Each energy had a search for lower electronic states. rev-vdW-DF2's also tested for a magnet, and the other methods have spin only where it found one. Each layer is the lowest that was found with every copy whole and touching the slab, and with no atom of the slab over about 1.8 Å from its site. It has to repeat with the cell, so an order that doesn't fit is missed. Copies may not come within bonding distance, of about 1.25 single bonds, except by metal, Si or B atoms, or as bare P. Nothing here tests a layer against breaking up, or against a compound of the film.", "known_errors": ["Against 9 binding energies of H, O and small molecules on Ru, Rh and Ir, derived from measurements, the mean absolute error was 0.33 eV (29% of the mean size) in rev-vdW-DF2, 0.49 (43%) in r²SCAN+rVV10, 0.33 (29%) in optB88-vdW and 0.29 (25%) in RPBE. In rev-vdW-DF2, all of them were too strong. RPBE's error is mostly that of NH₃ and two alkanes, which it binds too weakly or not at all. In rev-vdW-DF2, 7 differences between them of over 0.2 eV (0.61 on average) were 25% off, and 100% had the right sign. So rev-vdW-DF2 missed our pass mark (0.2 eV and 25%, with differences under 50% off and 85% right in sign). Trends between faces are barely tested. No measured case had a halogen, a precursor or a large ligand, or was on Mo or a compound.", "Against the 7 densest layers seen in vacuum on Ru and Rh, the mean absolute error was 0.10 of a layer (17% of the mean size) in rev-vdW-DF2, 0.14 (23%) in r²SCAN+rVV10, 0.10 (17%) in optB88-vdW and 0.08 (14%) in RPBE. Ours end where one more molecule binds by under 30 kT, partly at assumed temperatures, and Cl's and Br's were 56% and 31% too dense in rev-vdW-DF2, though slow sticking may limit the measured ones. Against 2 measured falls of binding with coverage on Ru, the mean absolute error was 0.18 eV (41% of the mean size) in rev-vdW-DF2, 0.15 (34%) in r²SCAN+rVV10, 0.18 (40%) in optB88-vdW and 0.07 (16%) in RPBE. So rev-vdW-DF2 met our pass mark (20% in the layers, and 0.2 eV and 50% in the falls). No measured case was of a large ligand, or on Mo or a compound.", "For 42 random fragments and faces, a search twice as long from another seed differed by 0.010 eV a copy on average over 216 counts (4% of their mean change with coverage), and 0.24 at worst, where no atom of the slab had moved by over 0.8 Å. Where one had, it was 0.037 eV a copy on average over 69 counts (11% of their mean change with coverage), and 0.23 at worst.", "In 54 random cases with no spin in the narrower cells, VASP's r²SCAN+rVV10 gave the changes in a copy's mean energy with coverage within 0.011 eV of this program's on average (2.4% of their mean size), and 0.05 eV at worst."], "search": "At each count the learned potential PET-MAD began 64 to 96 relaxations, of ordered and random arrangements and of changes to the lowest. Another learned potential also ranked the lowest, with short anneals. DFT relaxed up to 4 of each count, and a lower one may exist.", "reaction": "½ N2(g) → N*", "how_to_read": "A further copy's energy is the mean for those added since the row before. Structures have z from the clean slab's highest atom. Only the last listed copy vibrates, with everything else still, and it needn't be a typical one.", "clean_face_in_rev-vdW-DF2": {"sides_Å": [[10.44, 0.0], [-2.09, 10.23]], "repeats_of_its_smallest_cell": 6, "work_function_eV": 5.15, "highest_atoms_Å": "Rh 5.91 0.85 -2.24; Rh 5.91 9.37 -2.24; Rh 3.82 2.55 -2.24; Rh 8.00 7.67 -2.24; Rh -0.35 5.96 -2.24; Rh 1.74 4.26 -2.24; Rh 0.00 8.52 -1.37; Rh 2.08 6.82 -1.37; Rh 0.00 0.00 -1.37; Rh 4.17 5.11 -1.37; Rh 6.26 3.41 -1.37; Rh 8.35 1.70 -1.37; Rh 2.43 9.36 -0.72; Rh 4.51 7.66 -0.72; Rh 2.43 0.84 -0.72; Rh 6.60 5.95 -0.72; Rh 8.69 4.25 -0.72; Rh 0.34 2.55 -0.72; Rh 4.83 1.66 0.00; Rh 6.92 -0.05 0.00; Rh 2.75 3.36 0.00; Rh 6.92 8.48 0.00; Rh -1.43 6.77 0.00; Rh 0.66 5.07 0.00"}, "layers": [{"copies": 1, "per_nm²": 0.9, "each_further_copy_eV": {"rev-vdW-DF2": -0.65, "r²SCAN+rVV10": -0.79, "optB88-vdW": -0.58, "RPBE": -0.23, "range": "0.56 eV, 100% of their mean size (0.21 eV without RPBE)", "signs": "agree"}, "in_rev-vdW-DF2": {"copies_by_their_bonds": {"N to 3 Rh": 1}, "bonds_to_the_slab_Å": {"N–Rh": "1.88 to 1.91"}, "mean_bader_charge_e": -0.7, "work_function_eV": 5.26, "largest_move_of_a_slab_atom_Å": 0.16, "the_last_copy's_wavenumbers_cm-1": "466 507 510", "structure_Å": "N 9.47 5.21 0.73"}}, {"copies": 4, "per_nm²": 3.7, "each_further_copy_eV": {"rev-vdW-DF2": -0.38, "r²SCAN+rVV10": -0.5, "optB88-vdW": -0.3, "RPBE": 0.06, "range": "0.56 eV, 181% of their mean size (0.20 eV without RPBE)", "signs": "differ, but only by RPBE's"}, "mean_of_all_copies_eV": {"rev-vdW-DF2": -0.45, "r²SCAN+rVV10": -0.57, "optB88-vdW": -0.37, "RPBE": -0.01}, "in_rev-vdW-DF2": {"copies_by_their_bonds": {"N to 3 Rh": 3, "N to 4 Rh": 1}, "bonds_to_the_slab_Å": {"N–Rh": "1.88 to 2.04"}, "to_the_nearest_other_copy_Å": "3.85 to 4.19", "mean_bader_charge_e": -0.73, "work_function_eV": 5.57, "largest_move_of_a_slab_atom_Å": 0.16, "the_last_copy_is_bonded": "N to 3 Rh", "the_last_copy's_wavenumbers_cm-1": "448 480 526", "structure_Å": "N 8.97 0.34 0.07; N 1.14 3.53 0.83; N 5.21 0.06 0.80; N 7.37 6.82 0.80"}}, {"copies": 6, "per_nm²": 5.6, "each_further_copy_eV": {"rev-vdW-DF2": -0.02, "r²SCAN+rVV10": -0.11, "optB88-vdW": 0.07, "RPBE": 0.46, "range": "0.57 eV, 345% of their mean size (0.18 eV without RPBE)", "signs": "differ"}, "mean_of_all_copies_eV": {"rev-vdW-DF2": -0.3, "r²SCAN+rVV10": -0.42, "optB88-vdW": -0.22, "RPBE": 0.14}, "in_rev-vdW-DF2": {"copies_by_their_bonds": {"N to 3 Rh": 4, "N to 4 Rh": 2}, "bonds_to_the_slab_Å": {"N–Rh": "1.88 to 2.06"}, "to_the_nearest_other_copy_Å": "2.92 to 3.85", "mean_bader_charge_e": -0.72, "work_function_eV": 5.75, "largest_move_of_a_slab_atom_Å": 0.16, "the_last_copy_is_bonded": "N to 3 Rh", "the_last_copy's_wavenumbers_cm-1": "429 491 553", "structure_Å": "N -1.39 8.95 0.08; N 4.87 3.84 0.08; N 1.13 3.34 0.84; N 5.31 8.45 0.85; N -1.13 5.19 0.85; N 5.13 0.07 0.84"}}, {"copies": 8, "per_nm²": 7.5, "each_further_copy_eV": {"rev-vdW-DF2": 0.29, "r²SCAN+rVV10": 0.2, "optB88-vdW": 0.36, "RPBE": 0.73, "range": "0.53 eV, 134% of their mean size (0.16 eV without RPBE)", "signs": "agree"}, "mean_of_all_copies_eV": {"rev-vdW-DF2": -0.15, "r²SCAN+rVV10": -0.26, "optB88-vdW": -0.08, "RPBE": 0.29}, "in_rev-vdW-DF2": {"copies_by_their_bonds": {"N to 3 Rh": 6, "N to 4 Rh": 2}, "bonds_to_the_slab_Å": {"N–Rh": "1.87 to 2.18"}, "to_the_nearest_other_copy_Å": "2.85 to 3.74", "mean_bader_charge_e": -0.69, "work_function_eV": 5.86, "largest_move_of_a_slab_atom_Å": 0.27, "the_last_copy_is_bonded": "N to 4 Rh", "the_last_copy's_wavenumbers_cm-1": "288 364 463", "structure_Å": "N -0.99 5.28 1.02; N 5.53 4.50 0.03; N -1.41 8.88 0.10; N 5.18 0.00 0.88; N 5.34 8.46 0.90; N 9.08 2.44 0.18; N 2.99 1.83 0.91; N 2.60 5.52 0.19"}}, {"copies": 10, "per_nm²": 9.4, "mean_of_all_copies_eV": {"rev-vdW-DF2": -0.09, "r²SCAN+rVV10": -0.18, "optB88-vdW": -0.04, "RPBE": 0.33}, "in_rev-vdW-DF2": {"copies_by_their_bonds": {"N to 4 Rh": 6, "N to 3 Rh": 2, "N to 2 Rh": 2}, "bonds_to_the_slab_Å": {"N–Rh": "1.79 to 2.08"}, "to_the_nearest_other_copy_Å": "2.93 to 3.59", "mean_bader_charge_e": -0.72, "work_function_eV": 5.69, "largest_move_of_a_slab_atom_Å": 1.5, "the_last_copy_is_bonded": "N to 3 Rh", "the_last_copy's_wavenumbers_cm-1": "489 511 555", "structure_Å": "N 4.30 9.35 0.55; N 8.30 6.09 0.55; N 1.12 7.77 0.01; N 4.96 6.07 0.12; N 7.39 2.66 0.01; N 0.13 4.23 0.55; N 4.12 0.97 0.55; N 3.30 4.05 1.53; N 7.48 9.16 1.53; N 0.78 0.96 0.12"}}, {"copies": 12, "per_nm²": 11.2, "mean_of_all_copies_eV": {"rev-vdW-DF2": 0.17, "r²SCAN+rVV10": 0.08, "optB88-vdW": 0.21, "RPBE": 0.59}, "in_rev-vdW-DF2": {"copies_by_their_bonds": {"N to 3 Rh": 6, "N to 5 Rh": 4, "N to 2 Rh": 2}, "bonds_to_the_slab_Å": {"N–Rh": "1.78 to 2.48"}, "to_the_nearest_other_copy_Å": "2.72 to 3.15", "copies_under_a_slab_atom": 2, "mean_bader_charge_e": -0.69, "work_function_eV": 5.87, "largest_move_of_a_slab_atom_Å": 0.99, "the_last_copy_is_bonded": "N to 3 Rh", "the_last_copy's_wavenumbers_cm-1": "472 541 588", "structure_Å": "N -0.27 3.57 1.07; N 0.72 9.55 0.10; N 5.47 8.83 1.17; N 7.74 5.55 0.99; N 7.17 2.57 0.09; N 9.57 0.82 0.00; N 8.63 8.38 1.60; N 5.38 0.24 1.17; N 0.25 6.82 -0.56; N 2.41 5.06 -0.61; N 3.99 3.02 1.65; N 4.90 6.13 0.08"}}, {"copies": 14, "per_nm²": 13.1, "mean_of_all_copies_eV": {"rev-vdW-DF2": 0.3, "r²SCAN+rVV10": 0.22, "optB88-vdW": 0.34, "RPBE": 0.72}, "in_rev-vdW-DF2": {"copies_by_their_bonds": {"N to 3 Rh": 8, "N to 5 Rh": 4, "N to 2 Rh": 2}, "bonds_to_the_slab_Å": {"N–Rh": "1.78 to 2.34"}, "to_the_nearest_other_copy_Å": "2.74 to 3.06", "copies_under_a_slab_atom": 2, "mean_bader_charge_e": -0.68, "work_function_eV": 5.97, "largest_move_of_a_slab_atom_Å": 1.13, "the_last_copy_is_bonded": "N to 3 Rh", "the_last_copy's_wavenumbers_cm-1": "481 513 561", "structure_Å": "N 0.79 9.55 0.12; N 4.38 3.45 1.69; N 9.53 0.85 0.02; N 2.48 5.03 -0.61; N 5.51 0.48 1.34; N 8.77 8.39 1.69; N 7.27 2.68 0.02; N 5.02 6.09 0.12; N 0.26 6.85 -0.61; N 2.99 7.93 0.25; N 7.86 5.58 0.92; N 5.63 8.91 1.34; N 1.80 2.00 0.92; N -0.41 3.76 1.12"}}, {"copies": 16, "per_nm²": 15.0, "mean_of_all_copies_eV": {"rev-vdW-DF2": 0.47, "r²SCAN+rVV10": 0.4, "optB88-vdW": 0.5, "RPBE": 0.9}, "in_rev-vdW-DF2": {"copies_by_their_bonds": {"N to 3 Rh": 7, "N to 4 Rh": 4, "N to 2 Rh": 3, "N to 5 Rh": 2}, "bonds_to_the_slab_Å": {"N–Rh": "1.78 to 2.39"}, "to_the_nearest_other_copy_Å": "2.62 to 2.99", "copies_under_a_slab_atom": 3, "mean_bader_charge_e": -0.69, "work_function_eV": 5.98, "largest_move_of_a_slab_atom_Å": 1.49, "the_last_copy_is_bonded": "N to 3 Rh", "the_last_copy's_wavenumbers_cm-1": "482 503 566", "structure_Å": "N 5.84 0.18 1.18; N 2.91 7.62 0.38; N 5.00 5.63 0.26; N 8.71 8.20 1.66; N 9.52 0.84 0.02; N 8.09 5.50 0.89; N 7.53 2.91 -0.09; N 4.70 1.51 -0.77; N 0.80 9.47 0.23; N 2.35 5.05 -0.56; N 0.27 6.87 -0.69; N -0.24 3.41 1.22; N 4.93 3.10 2.00; N 0.65 6.07 1.99; N 2.39 2.50 0.54; N 7.84 -1.79 1.19"}}, {"copies": 18, "per_nm²": 16.9, "mean_of_all_copies_eV": {"rev-vdW-DF2": 0.58, "r²SCAN+rVV10": 0.51, "optB88-vdW": 0.61, "RPBE": 1.01}, "in_rev-vdW-DF2": {"copies_by_their_bonds": {"N to 3 Rh": 8, "N to 5 Rh": 6, "N to 2 Rh": 4}, "bonds_to_the_slab_Å": {"N–Rh": "1.78 to 2.30"}, "to_the_nearest_other_copy_Å": "2.64 to 2.83", "copies_under_a_slab_atom": 6, "mean_bader_charge_e": -0.68, "work_function_eV": 6.09, "largest_move_of_a_slab_atom_Å": 1.45, "the_last_copy_is_bonded": "N to 3 Rh", "the_last_copy's_wavenumbers_cm-1": "499 516 576", "structure_Å": "N 2.34 5.00 -0.58; N 3.99 3.06 2.22; N 0.11 6.22 2.22; N 4.48 3.31 -0.58; N 0.26 6.76 -0.58; N 4.02 0.66 0.73; N 8.19 5.77 0.73; N 5.00 5.91 0.29; N 2.70 7.79 0.29; N 6.51 10.11 -0.58; N 6.38 1.11 2.22; N 8.16 8.17 2.22; N 6.53 1.64 -0.58; N 8.65 8.43 -0.58; N 5.18 8.47 1.43; N 8.96 2.67 0.29; N 1.00 3.36 1.43; N 0.83 0.79 0.29"}}, {"copies": 20, "per_nm²": 18.7, "mean_of_all_copies_eV": {"rev-vdW-DF2": 0.74, "r²SCAN+rVV10": 0.68, "optB88-vdW": 0.77, "RPBE": 1.19}, "in_rev-vdW-DF2": {"copies_by_their_bonds": {"N to 3 Rh": 8, "N to 5 Rh": 6, "N to 2 Rh": 4, "N to 4 Rh": 2}, "bonds_to_the_slab_Å": {"N–Rh": "1.77 to 2.30"}, "to_the_nearest_other_copy_Å": "2.51 to 2.84", "copies_under_a_slab_atom": 6, "mean_bader_charge_e": -0.68, "work_function_eV": 6.16, "largest_move_of_a_slab_atom_Å": 1.6, "the_last_copy_is_bonded": "N to 5 Rh", "the_last_copy's_wavenumbers_cm-1": "460 526 577", "structure_Å": "N 8.62 -0.09 -0.58; N 8.41 6.05 0.73; N 6.53 1.31 2.20; N 0.26 6.42 2.20; N 0.33 6.72 -0.63; N 2.36 5.02 -0.58; N 4.43 3.37 -0.63; N 5.27 8.59 1.45; N 8.61 8.49 -0.63; N 4.92 6.00 0.35; N 8.32 8.36 2.20; N 4.15 3.25 2.20; N 0.58 9.24 0.39; N 4.24 0.93 0.73; N 2.80 7.73 0.35; N 9.06 2.62 0.35; N 1.09 3.48 1.45; N 0.75 0.88 0.35; N 6.84 4.12 0.39; N 6.59 1.61 -0.63"}}], "denser_layers": "With 21 copies PET-MAD's relaxations left no such layer: two copies came within bonding distance (30 starts); one of the slab's atoms left its site (2 starts). DFT didn't try that count. So the last row is where the search ended, and a real layer may saturate before or after it.", "unevenness": "In rev-vdW-DF2 these counts lie above patches of a thinner and a denser layer: 12 (0.37 eV a cell). Either the copies gather into islands, or the denser layer rebuilds the face, or the cell or the search missed a lower arrangement.", "lower_structures": ["In rev-vdW-DF2, with 18 in the cell, a start in which one of the slab's atoms left its site ended 0.62 eV a cell lower, so that layer is at best metastable."], "whether_the_methods_agree_on_further_copies": {"margin_eV": 0.05, "on_each_member's_sign": {"agree": 2, "disagree": 2}, "on_each_pair's_order": {"agree": 6, "disagree": 0}}, "doubts": ["Some of these results are doubtful; see the notes after them."], "notes_on_the_results": {"doubts": ["With 10, 12, 14, 16, 18, 20 in the cell, atoms of the slab move by up to 1.6 Å, which the listed structures don't show. So those energies include a lifting of atoms or a rebuilding of the face, which wasn't searched for itself. They can lie several eV a cell above the lowest, so no further copy's energy is listed between such a row and the next."]}, "run_times": ["a search for a fragment's layers with the learned potential PET-MAD (96 atoms): 3,939 s on 16 vCPUs (AMD EPYC).", "anneals by molecular dynamics, and relaxations with a learned potential, and not DFT, 10 runs (73 to 92 atoms): 107 to 168 s each on one shared H100.", "relaxations with a learned potential, and not DFT, 10 runs (73 to 92 atoms): 1 to 3 s each on one shared H100.", "rev-vdW-DF2 relaxation of a slab in our DFT code, 38 runs (72 to 92 atoms): 34 to 291 s each on 16 vCPUs (AMD EPYC).", "rev-vdW-DF2 single point on a slab in our DFT code, with a search for lower electronic states, 12 runs (72 to 92 atoms): 25 to 552 s each on 16 vCPUs (AMD EPYC).", "r²SCAN+rVV10 single point on a slab in our DFT code, with a search for lower electronic states, 11 runs (72 to 92 atoms): 122 to 314 s each on 16 vCPUs (AMD EPYC).", "optB88-vdW single point on a slab in our DFT code, with a search for lower electronic states, 11 runs (72 to 92 atoms): 38 to 75 s each on 16 vCPUs (AMD EPYC).", "RPBE single point on a slab in our DFT code, with a search for lower electronic states, 11 runs (72 to 92 atoms): 29 to 75 s each on 16 vCPUs (AMD EPYC).", "rev-vdW-DF2 force constants of an adsorbate by finite differences in our DFT code, 10 runs (73 to 92 atoms): 110 to 156 s each on 16 vCPUs (AMD EPYC)."]}